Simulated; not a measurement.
{"formula": "LaY2Pt4", "space_group": "Immm", "property": "electric field gradients and quadrupole couplings", "method": {"name": "r²SCAN", "program": "dft", "known_error": "These runs use's own PAW data, which differ from the ground state's."}, "notes": ["The gradients are for atoms at rest. Vzz is the tensor's principal value of largest size. A coupling is the size of eQVzz/h, for the isotope's tabulated quadrupole moment Q (Stone, IAEA, INDC(NDS)-0833, 2021). A site's number counts its element's sites in the structure's order.", "Spin–orbit coupling is left out, which can move the gradients at and beside Pt. In our tests it moved some heavy elements' by next to nothing, and Bi's in Bi₂Se₃ by over half."], "caution": "Some of these results are doubtful; see the notes after them.", "structure": {"cell": {"a": 3.928, "b": 4.237, "c": 18.94}, "sites": [["La", "2a", 0, 0, 0], ["Y", "4j", 0.5, 0, 0.3114], ["Pt", "4i", 0, 0, 0.4302], ["Pt", "4j", 0.5, 0, 0.1602]], "relaxed_in": "r²SCAN", "starting_structure": "a guess, made by putting other elements into another crystal's structure, and relaxing or resizing it with learned potentials"}, "values": {"sites": {"La": {"Vzz_1e21_V_per_m2": 7.27, "asymmetry": 0.12, "isotope": "139La", "quadrupole_coupling_size_MHz": 36.2, "highest_NQR_line_MHz": 7.75}, "Y": {"Vzz_1e21_V_per_m2": -2.68, "asymmetry": 0.32}, "Pt1": {"Vzz_1e21_V_per_m2": 26.8, "asymmetry": 0.74, "Vzz_axis": "along a"}, "Pt2": {"Vzz_1e21_V_per_m2": 19.9, "asymmetry": 0.47, "Vzz_axis": "along a"}}}, "ground_state": {"method": "r²SCAN", "program": "dft", "energy_above_hull_meV_per_atom": 9, "magnetic_order": "none"}, "notes_on_the_results": {"notes": ["By Löwdin's projections in the DFT code, Pt1's d orbitals hold 9.07 electrons, and dxy + dx²−y² − (dxz + dyz)/2 − dz² is −0.06, with z along the axis of Vzz; Pt2's d orbitals hold 9.08 electrons, and dxy + dx²−y² − (dxz + dyz)/2 − dz² is −0.05, with z along the axis of Vzz. These counts move charge from anions to cations, so they compare only between sites with like neighbours, and to about 0.03 electron. A positive imbalance makes Vzz more positive, but uneven p orbitals, which aren't counted, often outweigh it.", "The gradient at Pt1 and Pt2 is what is left of large parts that cancel.", "At La and Y, a coarser mesh of k-points may change the gradient by up to a quarter, or by 0.04 × 10²¹ V/m² where it is small.", "We haven't compared a gradient at Pt1 and Pt2 with measurement, so the known error doesn't cover it."]}, "run_times": {"this_property": ["r²SCAN single point with electric field gradients (7 atoms, 2,700 k-points): 5.6 min on 4 vCPUs (Intel Xeon).", "r²SCAN single point with electric field gradients on a coarser k-mesh as a check (7 atoms, 1,280 k-points): 1.9 min on 4 vCPUs (Intel Xeon).", "r²SCAN single point (7 atoms, 560 k-points): 20 s on 4 vCPUs (AMD EPYC).", "Together these used 31 vCPU-minutes."]}}